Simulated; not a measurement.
{"material": "Ni(111) on InTaO₄(−111) (wolframite structure)", "family": "metal films on oxides and halides", "design": {"metal": "Ni(111)", "substrate": "InTaO4(-111)"}, "interface": "Ni(111) on InTaO₄(−111) (wolframite structure)", "metal_structure": "fcc", "model": "A clean film on a clean face, at 0 K. It is strained to a common cell with at least six of its atoms to a layer, and never to a smaller one or a multiple of that, even where the two lattices match, so it usually meets the face at many different sites. The work of adhesion is the work to part them, or twice the metal's surface energy if that is less. The contact angle follows from it by the Young–Dupré equation.", "method": "r²SCAN+rVV10 with PAW at 450 eV, in the DFT code. The learned potential PET-MAD searched for the face's reconstruction and the film's placing, and DFT relaxed the lowest that it found, with the ceramic's lower half held and the film's outer layers rigid. There is no dipole correction. Each material's crystal and surface energy, and an insulator's band edges, were calculated once beforehand, and aren't among this design's timed runs.", "check_against_measurements": {"summary": "The work of adhesion was compared with published wetting, mostly read at second hand (Harding 1970, Ogino 1973, Li 1992, Gladkikh 2015, and others). Nearly all is of liquid drops, whose works were divided by 0.78, the median ratio of the liquids' measured tensions to the calculated surface energies. On 46 pairs, changes were 0.73 J/m² off, against 0.84 for predicting none, but changes of substrate alone were no better than predicting none, and Fe, Co and Ni on silica came out about 1 J/m² too low. So the least change is supported only for a change of metal. A single contact angle, fitted to all pairs, does better, at 0.60. Pairs that reacted in the laboratory were left out, though some are allowed here, such as Ti on MgO. The angle was not scored, and the height and the barrier are unchecked. Three pairs that were found later, on Y₂O₃ and BaTiO₃, were missed by 0.4 to 0.6 J/m², and leave those figures nearly as they are. Only 16 of the listed crystals were compared, so the rest are unchecked, as are films of Sb, Bi and compounds.", "properties": {"work of adhesion": {"bar": "missed, with an error in a change of 0.73 J/m² where at most 0.45 was allowed, and 73% of signs right where 80% were needed", "least_change_taken_as_resolved": "0.8 J/m²"}}, "failed": {"a work of adhesion's change between two substrates": "an error in a change of 0.68 J/m², against a bar of 0.45 and 0.60 for predicting no change"}}, "warnings": ["The pair was screened for reactions by a potential with no spin, which can miss this metal's.", "There is no Hubbard U, and no spin unless the metal is a magnet, so electrons that pass to the oxide's cations are poorly described."], "work_of_adhesion_J_per_m2": 1.6, "work_to_part_J_per_m2": 1.6, "work_to_part_before_sides_relax_J_per_m2": 2.45, "work_to_part_by_PET_MAD_J_per_m2": 1.19, "given_back_as_sides_relax_J_per_m2": {"film": 0.11, "ceramic": 0.75}, "contact_angle_degrees": 111, "metal_surface_energy_J_per_m2": 2.47, "ceramic_surface_energy_mean_of_both_faces_J_per_m2": 1.31, "first_layer_above_highest_ceramic_atom_angstrom": 1.55, "first_layer_to_nearest_ceramic_atom": {"Ni–O": {"least_angstrom": 1.95, "mean_angstrom": 2.46, "film_atoms": 9, "film_atoms_near_the_least": 5, "near_means_within_angstrom": 0.35}, "Ni–Ta": {"least_angstrom": 2.81, "mean_angstrom": 3.44, "film_atoms": 9, "film_atoms_near_the_least": 3, "near_means_within_angstrom": 0.35}, "Ni–In": {"least_angstrom": 2.6, "mean_angstrom": 3.25, "film_atoms": 9, "film_atoms_near_the_least": 3, "near_means_within_angstrom": 0.35}}, "in_the_top_angstrom_of_a_cell_of_the_bare_face": "5 O, 1 In and 1 Ta", "area_angstrom2": 47.4, "film_principal_strains": [0.069, -0.0528], "angle_as_laid_between_film_shortest_in_plane_bond_and_face_shortest_repeat_degrees": 0.0, "k_mesh": [4, 4, 1], "electron_barrier_with_HSE06_edges_eV": 2.06, "ceramic_HSE06_gap_on_its_mesh_eV": 5.46, "barrier_range_over_the_middle_atoms_eV": 1.12, "barrier_definition": "The bulk's HSE06 conduction edge, lined up on the electrostatic potential at the slab's middle atoms, less the slab's r²SCAN+rVV10 Fermi level. The range is the span of those atoms' line-ups. That span is between single sites of a thin, relaxed slab, and isn't the mean's error. In 173 test designs the innermost atoms alone moved the mean by at most about 0.25 eV.", "bulk_HSE06_and_r2SCAN_edges_seconds_on_16_CPUs": 35, "crystals": ["InTaO₄ is indexed in P2/c, with a = 4.831 Å, b = 5.777 Å, c = 5.155 Å, β = 91.3°, as DFT relaxed it. It started from the Crystallography Open Database's entry 4329321, which PET-MAD relaxed first."], "structure_relaxed_by_PET_MAD": {"cell_angstrom": [[6.984, 0.0, 0.0], [3.261, 6.789, 0.0], [0.0, 0.0, 26.772]], "elements": ["O", "O", "O", "Ta", "In", "O", "O", "In", "Ta", "O", "O", "O", "O", "O", "O", "Ta", "In", "O", "O", "In", "Ta", "O", "O", "O", "O", "O", "O", "Ta", "In", "O", "O", "In", "Ta", "O", "O", "O", "Ni", "Ni", "Ni", "Ni", "Ni", "Ni", "Ni", "Ni", "Ni", "Ni", "Ni", "Ni", "Ni", "Ni", "Ni", "Ni", "Ni", "Ni", "Ni", "Ni", "Ni", "Ni", "Ni", "Ni", "Ni", "Ni", "Ni", "Ni", "Ni", "Ni", "Ni", "Ni", "Ni", "Ni", "Ni", "Ni"], "positions_angstrom": [[9.468, 6.202, 5.5], [5.184, 6.276, 5.596], [4.299, 1.535, 5.775], [3.943, 5.149, 6.405], [2.311, 1.454, 6.328], [7.21, 1.997, 6.345], [2.502, 3.676, 6.33], [7.48, 4.12, 6.86], [5.697, 0.797, 6.675], [5.365, 4.07, 7.223], [7.652, 6.115, 7.552], [3.471, 6.26, 7.814], [2.533, 1.274, 8.457], [5.326, 1.378, 8.598], [7.678, 3.434, 8.888], [7.221, 6.75, 9.385], [5.59, 3.337, 9.397], [3.507, 3.83, 9.545], [5.812, 5.528, 9.686], [3.67, 5.994, 9.881], [2.108, 2.6, 9.836], [8.573, 5.94, 10.435], [0.668, 1.198, 10.56], [3.447, 1.291, 10.802], [5.825, 3.198, 11.5], [1.583, 3.274, 11.661], [3.992, 5.396, 11.973], [7.225, 1.819, 12.343], [8.92, 5.121, 12.729], [6.748, 5.653, 13.019], [5.794, 0.627, 12.697], [3.704, 1.051, 12.877], [5.247, 4.374, 12.924], [1.605, 1.054, 13.385], [3.83, 3.111, 13.427], [6.711, 3.066, 13.834], [11.174, 10.116, 15.32], [10.0, 7.678, 15.451], [12.248, 12.295, 15.308], [8.848, 10.07, 15.419], [7.706, 7.763, 15.459], [9.912, 12.414, 15.121], [13.512, 10.074, 15.222], [12.317, 7.792, 15.25], [14.554, 12.278, 15.353], [12.354, 10.856, 17.257], [11.227, 8.641, 17.302], [13.432, 13.131, 17.349], [10.021, 10.964, 17.304], [8.904, 8.639, 17.361], [11.109, 13.13, 17.311], [14.678, 10.89, 17.312], [13.542, 8.66, 17.288], [15.774, 13.189, 17.238], [13.522, 11.768, 19.271], [12.436, 9.505, 19.271], [11.349, 7.242, 19.271], [11.194, 11.768, 19.271], [10.107, 9.505, 19.271], [9.02, 7.242, 19.271], [8.866, 11.768, 19.271], [7.779, 9.505, 19.271], [6.692, 7.242, 19.271], [11.246, 10.259, 21.272], [10.159, 7.996, 21.272], [12.333, 12.522, 21.272], [8.918, 10.259, 21.272], [7.831, 7.996, 21.272], [10.004, 12.522, 21.272], [13.574, 10.259, 21.272], [12.487, 7.996, 21.272], [14.661, 12.522, 21.272]]}, "structure_relaxed_by_DFT": {"cell_angstrom": [[6.984, 0.0, 0.0], [3.261, 6.789, 0.0], [0.0, 0.0, 26.772]], "elements": ["O", "O", "O", "Ta", "In", "O", "O", "In", "Ta", "O", "O", "O", "O", "O", "O", "Ta", "In", "O", "O", "In", "Ta", "O", "O", "O", "O", "O", "O", "Ta", "In", "O", "O", "In", "Ta", "O", "O", "O", "Ni", "Ni", "Ni", "Ni", "Ni", "Ni", "Ni", "Ni", "Ni", "Ni", "Ni", "Ni", "Ni", "Ni", "Ni", "Ni", "Ni", "Ni", "Ni", "Ni", "Ni", "Ni", "Ni", "Ni", "Ni", "Ni", "Ni", "Ni", "Ni", "Ni", "Ni", "Ni", "Ni", "Ni", "Ni", "Ni"], "positions_angstrom": [[9.468, 6.202, 5.5], [5.184, 6.276, 5.596], [4.299, 1.535, 5.775], [3.943, 5.149, 6.405], [2.311, 1.454, 6.328], [7.21, 1.997, 6.345], [2.502, 3.676, 6.33], [7.48, 4.12, 6.86], [5.697, 0.797, 6.675], [5.365, 4.07, 7.223], [7.652, 6.115, 7.552], [3.471, 6.26, 7.814], [2.533, 1.274, 8.457], [5.326, 1.378, 8.598], [7.678, 3.434, 8.888], [7.221, 6.75, 9.385], [5.59, 3.337, 9.397], [3.507, 3.83, 9.545], [5.812, 5.528, 9.686], [3.661, 5.988, 9.898], [2.102, 2.602, 9.852], [8.569, 5.938, 10.404], [0.685, 1.189, 10.555], [3.456, 1.292, 10.8], [5.838, 3.158, 11.477], [1.591, 3.271, 11.67], [3.984, 5.361, 11.967], [7.245, 1.792, 12.353], [8.943, 5.086, 12.852], [6.733, 5.628, 13.025], [5.816, 0.597, 12.688], [3.724, 1.018, 12.88], [5.26, 4.334, 12.869], [1.62, 1.037, 13.392], [3.891, 3.074, 13.454], [6.705, 3.034, 13.827], [11.189, 10.121, 15.352], [10.028, 7.699, 15.487], [12.27, 12.289, 15.416], [8.859, 10.074, 15.449], [7.728, 7.769, 15.499], [9.924, 12.421, 15.191], [13.516, 10.079, 15.29], [12.356, 7.814, 15.291], [14.573, 12.301, 15.43], [12.353, 10.867, 17.347], [11.242, 8.666, 17.353], [13.437, 13.166, 17.409], [10.027, 10.963, 17.362], [8.914, 8.658, 17.413], [11.11, 13.154, 17.374], [14.682, 10.903, 17.373], [13.565, 8.659, 17.351], [15.767, 13.19, 17.309], [13.518, 11.76, 19.351], [12.431, 9.498, 19.351], [11.344, 7.235, 19.351], [11.19, 11.76, 19.351], [10.103, 9.498, 19.351], [9.016, 7.235, 19.351], [8.862, 11.76, 19.351], [7.775, 9.498, 19.351], [6.688, 7.235, 19.351], [11.241, 10.252, 21.352], [10.154, 7.989, 21.352], [12.328, 12.515, 21.352], [8.913, 10.252, 21.352], [7.826, 7.989, 21.352], [10.0, 12.515, 21.352], [13.57, 10.252, 21.352], [12.483, 7.989, 21.352], [14.656, 12.515, 21.352]]}, "run_times": ["search of a film's placings with PET-MAD (72 atoms): 63 s on 16 vCPUs (AMD EPYC).", "r²SCAN+rVV10 relaxation of a slab, 5 runs (36 to 72 atoms): 52 to 549 s each on 16 vCPUs (AMD EPYC, Intel Xeon).", "r²SCAN+rVV10 levels of a slab (72 atoms): 313 s on 16 vCPUs (Intel Xeon)."]}